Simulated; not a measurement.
{"formula": "Lu2TiO5", "space_group": "C2/c", "property": "spin–orbit splittings at the band edges", "method": {"name": "r²SCAN with spin–orbit coupling", "program": "dft", "known_error": "In our tests on 11 semiconductors with no atom heavier than tellurium, r²SCAN's split-off energies were typically 5% under the measured ones (in Carrier and Wei, arXiv:cond-mat/0403409), while its gaps are usually too narrow, and its spin splittings have had only one test against measurement (Sakano et al., arXiv:1205.3005)."}, "notes": ["The bands, and so the gap, were made self-consistent with spin–orbit coupling, with no atom moved.", "The crystal has an inversion, which with time reversal keeps every level twofold, so no band's spins are split.", "r²SCAN puts lutetium's filled 4f level too high, so it may form the valence top here or mix into it, where a real crystal's doesn't.", "Coordinates of k are in the reciprocal axes of the conventional cell.", "The remaining notes are on the crystal's structure and ground state.", "In a wide-gap oxide of Ti, V, Nb, Ta, Mo or W, the gap in r²SCAN is typically 0 to 15% below the measured edge of absorption, by our tests."], "caution": "Some of these results are doubtful; see the notes after them.", "structure": {"cell": {"a": 11.428, "b": 5.192, "c": 7.387, "beta": 113.73}, "sites": [["Lu", "8f", 0.1395, 0.489, 0.2552], ["Ti", "4a", 0, 0, 0], ["O", "4e", 0, 0.169, 0.25], ["O", "8f", 0.0741, 0.3188, 0.9584], ["O", "8f", 0.1704, 0.1501, 0.6405]], "relaxed_in": "r²SCAN", "starting_structure": "a calculated one from the Alexandria database"}, "values": {"r²SCAN_gap_without_the_coupling_eV": 3.31, "r²SCAN_gap_with_the_coupling_eV": 3.21, "valence_top_at": "Γ", "conduction_bottom_at": "zone-boundary point k = (0.5, 0.5, 0)", "valence_spin_splitting_meV": 0, "valence_spin_splitting_coefficient_α_eV_Å": 0, "conduction_spin_splitting_meV": 0, "conduction_spin_splitting_coefficient_α_eV_Å": 0}, "ground_state": {"method": "r²SCAN", "program": "dft", "energy_above_hull_meV_per_atom": 65, "magnetic_order": "none"}, "notes_on_the_results": {"notes": ["Without the coupling, the valence edge at Γ has three levels within 141 meV. With it, the second pair of levels there lies 90 meV lower than the first, and the third 213 meV lower. The closest fit to one threefold level has a split-off energy of 138 meV. That doesn't count as a value, since without the coupling another level lies only 168 meV beyond them, and may be among those pairs.", "Without the coupling, the conduction edge isn't a threefold level that lies clear of the other bands, so it gets no split-off energy.", "The remaining notes are on the crystal's structure and ground state.", "The crystal lies 65 meV per atom above another structure of this formula, one from the Materials Project in space group Pnma."]}, "run_times": {"this_property": ["r²SCAN+SOC single point with band energies (16 atoms, 60 k-points, with a search for the band edges over many further k-points): 29 s on 16 vCPUs (AMD EPYC)."]}}